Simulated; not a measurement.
{"formula": "Y3Au4Al2", "space_group": "C2/m", "property": "optical response and colour of a metal", "method": {"name": "r²SCAN", "program": "dft", "known_error": "In our tests on 21 metals, its reflectance near 633 nm missed the measured one by 4 percentage points in the median, but by 19 to 28 in copper, TiN and AuAl₂, and in an earlier test by 38 in VN."}, "notes": ["The spectrum is that of independent particles, without local fields or spin–orbit coupling. The free electrons' damping isn't calculated, but taken as 0.1 eV. The transitions between bands are smeared by 0.1 eV, and their lifetimes, which would smooth peaks and dips, are left out.", "A reflectance is a flat surface's at normal incidence, and the colour is that of its mirror reflection in daylight. They and ε are means over polarisations. The film is free-standing and has that mean ε, and the sunlight is AM1.5G. The sphere is far smaller than the wavelength, and a value for a range is a mean over photon energy.", "r²SCAN puts the filled d bands of Au too high, so any transitions from them begin too low, in a true metal by some tenths of an eV.", "The lowest plasmon is taken as the first energy at which ε₁ rises through zero with an ε₂ under 2, or under 5 if that zero is sharp. The strongest peak of energy loss can lie far higher. Over 8 eV ε₁ often grazes zero, so the plasmon can be many eV wide, and another zero could have counted. Its energy hasn't been tested against measurement."], "values": {"unscreened_plasma_energy_of_free_electrons_eV": 4.01, "least_unscreened_plasma_energy_over_polarisations_eV": 3.11, "polarisation_of_plasmon_and_onset": "in the direction in which the crystal conducts best", "lowest_plasmon_eV": 12.94, "interband_onset_eV": null, "reflectance_percent": {"450 nm": 46, "550 nm": 56, "633 nm": 60, "650 nm": 60}, "permittivity_at_633_nm": {"ε1": -7.0, "ε2": 15}, "interband_ε2": {"0.5 eV": 63, "0.75 eV": 47, "1 eV": 37, "1.25 eV": 26, "1.5 eV": 22, "2 eV": 14, "3 eV": 7.2, "5 eV": 8.7}, "plasmonic_quality_−ε1/ε2_at_633_nm": 0.47, "colour_CIELAB": {"L*": 79, "a*": 1, "b*": 10, "C*": 10}, "sunlight_absorbed_by_an_opaque_piece_percent": 39, "daylight_through_a_10_nm_film_percent": 35, "width_of_hyperbolic_range_eV": 0.0, "absorption_of_a_small_sphere_in_water_um2_per_um3": {"400 to 700 nm": 26, "700 to 1350 nm": 5.6}, "mean_interband_ε2_from_800_to_2500_nm": 37}, "structure": {"cell": {"a": 10.773, "b": 4.509, "c": 8.651, "beta": 115.03}, "sites": [["Y", "2a", 0, 0, 0], ["Y", "4i", 0.3564, 0, 0.3097], ["Au", "4i", 0.0835, 0, 0.4047], ["Au", "4i", 0.2826, 0, 0.9269], ["Al", "4i", 0.3423, 0, 0.6699]], "relaxed_in": "r²SCAN", "starting_structure": "a calculated one from the Alexandria database"}, "ground_state": {"method": "r²SCAN", "program": "dft", "energy_above_hull_meV_per_atom": 10, "magnetic_order": "none"}, "notes_on_the_results": {"notes": ["The free electrons' plasma energy is 4.01 eV (4.6 along b, 4.2 perpendicular to the bc plane and 3.1 along c). The plasmon is given for light polarised in the direction in which the crystal conducts best. That polarisation's ε₁ first rises through zero at 2.58 eV, but with an ε₂ of 8.9 that is too damped to count as a plasmon. The lowest zero that is sharp, or has little loss, is the plasmon at 12.94 eV.", "Up to 8 eV, the mean ε₂ of the transitions between bands has a local peak of 8.7 at 5.0 eV. For light polarised in the direction in which the crystal conducts best, the ε₂ of the transitions between bands is already over 1 at 0.3 eV, the lowest energy that is looked at, so no onset is given. A clear window, in which it stays under 1 just above the plasmon, is looked for only where the plasmon lies under 5 eV.", "At 633 nm, by axis, ε is −9.6 + 15i nearly perpendicular to the ab plane, −8.1 + 18i at 5° from a and −3.4 + 13i along b. Depending on the polarisation, the reflectance runs from 53 to 64%, a contrast of 12 points by the unrounded values.", "The absorption of a small sphere of it in water has no strong, clear peak between 0.5 and 5 eV, but rises to 53 μm² per μm³ by 5 eV. The sphere's plasmon needs ε₁ near −3.5 and a small ε₂.", "From 2.59 eV to 3.51 eV, ε₁ is negative for one polarisation and positive for another, and that is the widest of several such stretches. But to count as hyperbolic it has to be larger in size than ε₂ in both, and no such range is 0.05 eV wide. Within that stretch it comes nearest at 3.13 eV, where ε is −0.97 + 6.0i at 48° from c and 1.4 + 8.5i along b."]}, "run_times": {"this_property": ["r²SCAN single point with independent-particle optics (9 atoms, 375 k-points, 129 bands, k·p interpolation between the k-points): 33 s on 16 vCPUs (AMD EPYC)."]}}